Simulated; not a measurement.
{"conductor": "Cu (fcc)", "boundary": "Σ19 (331)[1-10] symmetric tilt boundary", "disorientation_deg": 26.5, "guest": "B", "series": ["The resistance that guests add to the Σ19 (331)[1-10] symmetric tilt boundary of Cu (fcc)", "The resistance that B adds to conductors' grain boundaries"], "method": "Landauer transmission at zero bias between two semi-infinite perfect crystals, from plane-wave PAW DFT in our DFT code, in r²SCAN, PBEsol and LAK (the meta-GGA of Lebeda, Aschebrock and Kümmel), all on one structure. The junction's potential comes from a slab of 131 atoms, with about 15 Å or more of each crystal, k-points that span 38 Å or more, a Gaussian smearing of 0.1 eV and no search for lower electronic states. Each crystal's potential comes from a bulk run of its own. The plane waves fade out smoothly around 450 eV in r²SCAN, 360 eV in PBEsol and 570 eV in LAK. The conductance per area, G, is averaged over the electrons' energies at 300 K, with the atoms at rest, and is summed over 1,353 inequivalent k-points in r²SCAN, which the program refined. With G₁ and G₂ the perfect crystals' ballistic conductances, the specific resistance is 1/G − (1/G₁ + 1/G₂)/2, a formula that takes the arriving electrons' directions to be randomised. 1 fΩ m² is 10⁻¹⁵ Ω m². Those sizes and methods are of the cell with 3.59 guests per nm². The clean boundary has the same cutoffs, in its own repeat.", "structure_found_by": "The clean boundary is flat, ordered and at 0 K. 4,883 trials on interatomic potentials, ranked by the learned potential PET-MAD, proposed its forms. r²SCAN relaxed the best in a periodic bicrystal, whose boundaries are about 12 Å apart, and this is the lowest that ended soundly, or the simplest that ties with it. It was then set between two perfect crystals at r²SCAN's lattice, which were held at the offset of that bicrystal's grains, and r²SCAN relaxed the 24 Å between them again, in a slab with about 7 Å or more of each. At 0.9 guests per nm², a learned potential proposed the guest's sites, r²SCAN relaxed 7 of them, and the lowest sound one was taken. Each denser cell starts from that site in a smaller repeat, with no new search, so it needn't be the lowest form at its coverage, and whether it would form wasn't calculated. Every cell was relaxed as a bicrystal with guests at one of its two boundaries, whose grains could part and slide, and then between perfect crystals as the clean one was. The guests are an ordered array, and not a random one. The dilute guest had no moment over 0.1 μB, so no cell has spin.", "tests": "On 15 ordered grain boundaries in 11 conductors, 25 Å of each crystal in the slab changed the resistance by at most 0.5%. Relaxing a region about 10 Å thicker around each of those boundaries changed its resistance by at most 2%. As a second code, SIESTA with TBtrans repeated 200 of our smaller ordered boundaries in PBEsol, on the same structures and by the same formula. Of those, 95 had a guest, and 183 were drawn at random. It gave no result on 2 more. Our DFT code's whole resistance differed from SIESTA's by a median 1.3%, and by at most 20%. In seven null tests, in which the guest was the host's own atom in a shaken supercell, the resistance came within 1.5% of the clean boundary's, and our margin for a real change is twice that. Without the refined run, what the guests add in the main method moved by a median 0.2% of the clean boundary's resistance, and by at most 3%, in 51 cells of 19 cases. A null test at copper's coherent twin was then 3.6% off, so without that run the margin is 7% at a boundary that reflects under a tenth.", "lab_check": "We found no usable measurement of what a known amount of an impurity adds to a boundary's resistance. On elemental metals' clean boundaries this method missed its lab check, as in earlier studies, since real polycrystals resisted up to several times as much.", "the_dilute_site": {"about": "In r²SCAN, PBEsol and RPBE, on r²SCAN's structures, scaled to each method's lattice, at a fixed length and at 0 K. A negative energy favours the boundary over the guest's lowest site in the bulk. In 20 tests, twice the area moved such an energy by about 0.04 eV on average (3 to 6% of the mean size), and by 0.2 eV at most. The lab check above isn't of these energies.", "sort": "an added atom", "distance_from_the_boundary's_plane_A": 0.12, "segregation_energy_eV": {"r²SCAN": -1.63, "PBEsol": -1.68, "RPBE": -1.29}}, "by_coverage": [{"guests_per_nm2": 0.9, "guests'_spacing_along_their_rows_and_between_those_A": [10.1, 11.0], "doubts": ["Some of these results are doubtful; see the notes after them."], "results": {"r²SCAN": {"specific_resistance_fOhm_m2": 0.256, "conductance_per_fOhm_m2": 0.8922, "perfect_crystal's_ballistic_conductance_per_fOhm_m2": 1.16, "percent_of_channels_reflected": 22.8, "program's_estimate_of_the_k_sum's_error_in_the_conductance_percent": 0.6}, "PBEsol": {"specific_resistance_fOhm_m2": 0.251, "conductance_per_fOhm_m2": 0.8965, "perfect_crystal's_ballistic_conductance_per_fOhm_m2": 1.16, "percent_of_channels_reflected": 22.5, "program's_estimate_of_the_k_sum's_error_in_the_conductance_percent": 0.6}, "LAK": {"specific_resistance_fOhm_m2": 0.268, "conductance_per_fOhm_m2": 0.8815, "perfect_crystal's_ballistic_conductance_per_fOhm_m2": 1.15, "percent_of_channels_reflected": 23.6, "program's_estimate_of_the_k_sum's_error_in_the_conductance_percent": 0.6}}, "clean_boundary's_specific_resistance_fOhm_m2": {"r²SCAN": 0.255, "PBEsol": 0.252, "LAK": 0.264}, "added_resistance_fOhm_m2": {"r²SCAN": 0.001, "PBEsol": 0.0, "LAK": 0.004}, "added_as_percent_of_the_clean": {"r²SCAN": 1, "PBEsol": 0, "LAK": 2}, "agreement": "The change is within our margin of 3% in every method.", "in_r²SCAN": {"guest's_neighbours_within_1.25_times_its_shortest_bonds_A": {"Cu": [2.05, 2.11, 2.11, 2.11, 2.16, 2.16, 2.18, 2.18]}, "widening_over_the_clean_boundary_A": 0.04, "grains'_slide_from_the_start_A": 0.0, "largest_change_in_a_distance_under_3.5_A_from_the_start_A": 0.01, "guest's_Bader_charge_e": -0.35}, "notes_on_the_results": {"doubts": ["In r²SCAN and PBEsol and LAK this cell or the clean one lacks the second, refined self-consistent run, so their difference is less sure."]}}, {"guests_per_nm2": 3.59, "guests'_spacing_along_their_rows_and_between_those_A": [2.5, 11.0], "doubts": ["Some of these results are doubtful; see the notes after them."], "results": {"r²SCAN": {"specific_resistance_fOhm_m2": 0.296, "conductance_per_fOhm_m2": 0.8615, "perfect_crystal's_ballistic_conductance_per_fOhm_m2": 1.16, "percent_of_channels_reflected": 25.5, "program's_estimate_of_the_k_sum's_error_in_the_conductance_percent": 0.4}, "PBEsol": {"specific_resistance_fOhm_m2": 0.29, "conductance_per_fOhm_m2": 0.8664, "perfect_crystal's_ballistic_conductance_per_fOhm_m2": 1.16, "percent_of_channels_reflected": 25.2, "program's_estimate_of_the_k_sum's_error_in_the_conductance_percent": 0.4}, "LAK": {"specific_resistance_fOhm_m2": 0.311, "conductance_per_fOhm_m2": 0.8497, "perfect_crystal's_ballistic_conductance_per_fOhm_m2": 1.15, "percent_of_channels_reflected": 26.4, "program's_estimate_of_the_k_sum's_error_in_the_conductance_percent": 0.4}}, "clean_boundary's_specific_resistance_fOhm_m2": {"r²SCAN": 0.255, "PBEsol": 0.252, "LAK": 0.264}, "added_resistance_fOhm_m2": {"r²SCAN": 0.042, "PBEsol": 0.038, "LAK": 0.047}, "added_as_percent_of_the_clean": {"r²SCAN": 16, "PBEsol": 15, "LAK": 18}, "agreement": "All 3 methods with a value have it raise the resistance, by 15% to 18%.", "in_r²SCAN": {"guest's_neighbours_within_1.25_times_its_shortest_bonds_A": {"Cu": [2.09, 2.12, 2.14, 2.14, 2.16, 2.17, 2.22, 2.22], "B": [2.53, 2.53]}, "widening_over_the_clean_boundary_A": 0.17, "grains'_slide_from_the_start_A": 0.01, "largest_change_in_a_distance_under_3.5_A_from_the_start_A": 0.12, "guest's_Bader_charge_e": -0.29}, "notes_on_the_results": {"doubts": ["In r²SCAN and PBEsol and LAK this cell or the clean one lacks the second, refined self-consistent run, so their difference is less sure."]}}], "the_boundary": {"about": "In r²SCAN, for the clean boundary in the periodic bicrystal. A bond joins atoms within 3.05 Å. An atom is disturbed if its neighbours lie, as a root mean square, over a tenth of the shortest bond from their places in either grain.", "lattice_constants_A": [3.576, 3.576, 3.576], "energy_J_m2": 0.893, "excess_volume_A3_per_A2": 0.22, "repeat's_area_A2": 27.9, "the_boundary's_plane_is": "a glide plane", "disturbed_atoms_per_nm2": 43.1, "net_bonds_missing_per_nm2": 21.5, "shortest_distances_A": {"bicrystal": {"Cu–Cu": 2.39}, "bulk": {"Cu–Cu": 2.53}}}, "structure_at_3.59_guests_per_nm2": {"guest's_place_among_the_atoms_between_counted_from_0": 28, "repeat_in_the_plane_A": [[2.5284, 0.0, 0.0], [0.0, 11.0209, 0.0]], "lower_crystal": {"fills_the_heights_below_A": -0.297, "vectors_A": [[-2.5284, 0.0, 0.0], [-1.2642, -5.5105, 0.0], [1.2642, 2.0302, 0.8203]], "atoms_A": [["Cu", 0.001, 2.758, 5.855]]}, "atoms_between_A": [["Cu", 1.265, 10.594, 0.11], ["Cu", 0.001, 5.08, 0.11], ["Cu", 0.001, 1.599, 0.934], ["Cu", 1.265, 7.115, 0.928], ["Cu", 1.265, 3.629, 1.752], ["Cu", 0.001, 9.153, 1.746], ["Cu", 0.001, 5.669, 2.565], ["Cu", 1.265, 0.155, 2.579], ["Cu", 1.265, 7.717, 3.381], ["Cu", 0.001, 2.174, 3.403], ["Cu", 0.001, 9.741, 4.223], ["Cu", 1.265, 4.217, 4.202], ["Cu", 1.265, 0.721, 5.069], ["Cu", 0.001, 6.28, 5.004], ["Cu", 0.001, 2.751, 5.847], ["Cu", 1.266, 8.315, 5.85], ["Cu", 1.266, 4.827, 6.614], ["Cu", 0.001, 10.308, 6.745], ["Cu", 0.002, 6.873, 7.449], ["Cu", 1.266, 1.294, 7.549], ["Cu", 0.002, 3.378, 8.231], ["Cu", 1.266, 8.852, 8.366], ["Cu", 1.266, 5.425, 9.029], ["Cu", 0.002, 10.887, 9.298], ["Cu", 1.266, 2.004, 9.938], ["Cu", 0.002, 7.306, 9.992], ["Cu", 0.002, 4.084, 10.638], ["Cu", 1.266, 9.25, 10.792], ["B", 0.002, 2.219, 11.651], ["Cu", 1.266, 5.986, 11.72], ["Cu", 1.266, 0.476, 11.883], ["Cu", 1.266, 3.682, 12.734], ["Cu", 0.002, 9.523, 12.86], ["Cu", 1.266, 7.511, 13.558], ["Cu", 0.002, 1.78, 13.699], ["Cu", 0.002, 5.392, 14.148], ["Cu", 1.266, 10.848, 14.518], ["Cu", 1.266, 3.384, 15.219], ["Cu", 0.002, 8.825, 15.283], ["Cu", 1.266, 6.754, 15.96], ["Cu", 0.002, 1.326, 16.109], ["Cu", 0.002, 4.794, 16.831], ["Cu", 1.266, 10.288, 16.925], ["Cu", 0.002, 8.22, 17.677], ["Cu", 1.267, 2.782, 17.704], ["Cu", 0.002, 0.736, 18.541], ["Cu", 1.267, 6.216, 18.483], ["Cu", 1.267, 9.697, 19.334], ["Cu", 0.002, 4.212, 19.332], ["Cu", 0.003, 7.666, 20.141], ["Cu", 1.267, 2.184, 20.164], ["Cu", 1.267, 5.651, 20.97], ["Cu", 0.003, 0.138, 20.978], ["Cu", 0.003, 3.627, 21.8], ["Cu", 1.267, 9.123, 21.79], ["Cu", 1.267, 1.591, 22.615], ["Cu", 0.003, 7.099, 22.612], ["Cu", 0.003, 10.579, 23.432], ["Cu", 1.267, 5.074, 23.436]], "upper_crystal": {"fills_the_heights_above_A": 23.842, "vectors_A": [[2.5284, 0.0, 0.0], [1.2642, 5.5105, 0.0], [-1.2642, -2.0302, 0.8203]], "atoms_A": [["Cu", 1.267, 2.752, 17.69]]}}, "run_times": ["r²SCAN relaxation between two leads, in our DFT code (94 atoms): 16 s on one H200.", "r²SCAN relaxation of a bicrystal and its third vector, in our DFT code, 2 runs (224 to 225 atoms): 126 to 279 s each on 32 vCPUs (AMD EPYC 9755, Intel Xeon).", "r²SCAN relaxation between two leads, in our DFT code, in which at least one calculation stopped for want of memory: 576 s on 32 vCPUs (Intel Xeon).", "r²SCAN relaxation between two leads, in our DFT code (377 atoms): 55 s on one H100.", "r²SCAN transmission in our DFT code (521 atoms): 795 s on one H100.", "PBEsol transmission in our DFT code (521 atoms): 682 s on one H100.", "LAK transmission in our DFT code (521 atoms): 1,884 s on one H100.", "r²SCAN transmission in our DFT code, 2 runs (130 to 131 atoms): 806 to 2,067 s each on 32 vCPUs (Intel Xeon).", "PBEsol transmission in our DFT code, 2 runs (130 to 131 atoms): 418 to 1,494 s each on 32 vCPUs (AMD EPYC).", "LAK transmission in our DFT code, 2 runs (130 to 131 atoms): 1,317 to 1,929 s each on 32 vCPUs (AMD EPYC, Intel Xeon).", "r²SCAN relaxation of a bicrystal and its third vector, in our DFT code, 2 runs (56 to 57 atoms): 52 to 121 s each on 16 vCPUs (AMD EPYC 9755, Intel Xeon).", "r²SCAN relaxation between two leads, in our DFT code (95 atoms): 168 s on 32 vCPUs (AMD EPYC)."]}